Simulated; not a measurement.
{"formula": "C16H32CuN14O6", "space_group": "P-1", "property": "magnetic ground state among collinear orders", "method": {"name": "r²SCAN+rVV10", "program": "dft", "known_error": "On insulators without a U in our tests, it told rightly whether a magnet has a net moment or is an antiferromagnet in 124 of 135, missed measured ordered moments by 0.4 μB on average, and gave an order to 9 of 22 that really have none. Its competing phases and elements may have used any of our builds. Put on one zero, their energies agreed within 0.13 meV per atom in nine of ten, but about one magnetic run in fifty ended in another state."}, "notes": ["The moments are spins alone, and a site's is that within a sphere whose radius is about 0.4 of its atom's shortest bond.", "A label such as N1 counts that element's sites, in the structure's order.", "Without a U, the gap in r²SCAN+rVV10 of a compound with moments on an open d shell can be several times too narrow."], "caution": "Some of these results are doubtful; see the notes after them.", "values": {"magnetic_order": "ferromagnetic", "kind_of_order_is_decided_in_this_method": false, "net_moment_μB_per_formula_unit": 1.0, "magnetisation_T": 0.019, "site_moments_μB": {"Cu": 0.63, "N1": 0.03, "N4": 0.03}}, "structure": {"cell": {"a": 7.432, "b": 8.127, "c": 10.777, "alpha": 109.11, "beta": 97.02, "gamma": 97.59}, "sites": [["Cu", "1a", 0, 0, 0], ["C", "2i", 0.1221, 0.664, 0.3702], ["C", "2i", 0.1247, 0.8544, 0.6026], ["C", "2i", 0.1686, 0.7015, 0.9775], ["C", "2i", 0.1835, 0.0302, 0.6958], ["C", "2i", 0.265, 0.9719, 0.4419], ["C", "2i", 0.2756, 0.1647, 0.6617], ["C", "2i", 0.3252, 0.859, 0.021], ["C", "2i", 0.3933, 0.2846, 0.4973], ["O", "2i", 0.0436, 0.7266, 0.6236], ["O", "2i", 0.304, 0.9396, 0.33], ["O", "2i", 0.3883, 0.3976, 0.1402], ["N", "2i", 0.0141, 0.7446, 0.9015], ["N", "2i", 0.1719, 0.8374, 0.4769], ["N", "2i", 0.1709, 0.1001, 0.8266], ["N", "2i", 0.2543, 0.0175, 0.094], ["N", "2i", 0.2519, 0.267, 0.8674], ["N", "2i", 0.3113, 0.1394, 0.5359], ["N", "2i", 0.3185, 0.3121, 0.7687], ["H", "2i", 0.033, 0.674, 0.2858], ["H", "2i", 0.039, 0.7369, 0.8085], ["H", "2i", 0.0508, 0.5718, 0.4093], ["H", "2i", 0.1072, 0.3394, 0.1123], ["H", "2i", 0.1232, 0.6819, 0.0652], ["H", "2i", 0.2125, 0.5811, 0.919], ["H", "2i", 0.2453, 0.6194, 0.3359], ["H", "2i", 0.251, 0.0184, 0.1888], ["H", "2i", 0.2903, 0.3131, 0.4297], ["H", "2i", 0.3366, 0.133, 0.1025], ["H", "2i", 0.3533, 0.3732, 0.044], ["H", "2i", 0.3693, 0.8774, 0.9326], ["H", "2i", 0.4428, 0.8379, 0.0817], ["H", "2i", 0.4401, 0.4002, 0.5875], ["H", "2i", 0.494, 0.4964, 0.1725], ["H", "2i", 0.5089, 0.2486, 0.4476]], "relaxed_in": "r²SCAN+rVV10", "starting_structure": "a measured one from the Crystallography Open Database"}, "ground_state": {"method": "r²SCAN+rVV10", "program": "dft", "energy_above_hull_meV_per_atom": 162}, "notes_on_the_results": {"notes": ["The magnetic order is undecided, since the lowest states are too close to rank with confidence. One of them has opposed spins and no net moment, and the values are for another. The spins lie 7.4 Å or more apart and hardly couple, so they would be paramagnetic at all but the lowest temperatures.", "This is the lowest state found from nine collinear starts. With the full k-points, and relaxed only where that promised a gain, the best other state, in which the share of Cu–Cu pairs that are opposed is none at 7.43 Å, none at 8.13 Å and all at 10.78 Å, lies within 0.1 meV per Cu of it."]}}